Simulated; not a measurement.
{"formula": "Sc4Pd5Al", "space_group": "P4/mmm", "property": "Bader charges", "method": {"name": "r²SCAN, with Bader's analysis of the density", "program": "our DFT code", "known_error": "In our tests on over 100 crystals, our DFT code's and VASP's mean charges of an element differed by 0.01 e in the median, and by about 0.3 e at most, in perchlorates, where our DFT code's match a calculation with all the electrons."}, "notes": ["A Bader charge is not an oxidation state: in a salt it's usually smaller, and in an alloy it also counts how the atoms share the space.", "Our own script averages the atoms' charges, and gives any maximum of the density on a bond between two like atoms of a non-metal or metalloid to those atoms.", "Electrons between the atoms, as in an electride, count as an atom's unless the density has a maximum there."], "values": {"mean_charges_e": {"Sc": 1.6, "Pd": -1.58, "Al": 1.5}, "mean_basin_volumes_Å3": {"Sc": 10.7, "Pd": 24.0, "Al": 8.7}}, "structure": {"cell": {"a": 3.248, "c": 16.252}, "sites": [["Sc", "2g", 0, 0, 0.1033], ["Sc", "2g", 0, 0, 0.3091], ["Pd", "1c", 0.5, 0.5, 0], ["Pd", "2h", 0.5, 0.5, 0.2086], ["Pd", "2h", 0.5, 0.5, 0.4129], ["Al", "1b", 0, 0, 0.5]], "relaxed_in": "r²SCAN", "starting_structure": "a calculated one from the Alexandria database"}, "ground_state": {"method": "r²SCAN", "program": "our DFT code", "energy_above_hull_meV_per_atom": 37, "magnetic_order": "none"}, "run_times": {"this_property": ["Our DFT code, r²SCAN single point with Bader charges (10 atoms, 484 k-points): 21 s on 4 vCPUs (AMD EPYC)."]}}